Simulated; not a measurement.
{"material": "ZnS₀.₈₇₅Te₀.₁₂₅/Al₀.₁₈₇₅Ga₀.₈₁₂₅P on ZnS₀.₈₇₅Te₀.₁₂₅(110)", "family": "junctions between semiconductors of different families", "design": {"substrate": "ZnS0.875Te0.125", "face": "110", "first": "ZnS0.875Te0.125", "second": "Al0.1875Ga0.8125P"}, "junction": "ZnS₀.₈₇₅Te₀.₁₂₅/Al₀.₁₈₇₅Ga₀.₈₁₂₅P on ZnS₀.₈₇₅Te₀.₁₂₅(110)", "substrate": "ZnS0.875Te0.125", "face": "110", "method": "VASP. Each layer is strained to the substrate's lattice and relaxed in r²SCAN+rVV10. Its band edges are HSE06's, plus the shift that spin–orbit coupling gives the valence edge in r²SCAN. A superlattice of the two, relaxed in r²SCAN, lines them up. An alloy's conduction edge is the centre of its lowest unfolded valley. Its valence edge comes from the centre of its cell's three top levels, split again by the standard three-band formula, with its parents' calculated splitting under this strain and the cell's own strength of spin–orbit coupling.", "check_against_measurements": {"summary": "Against 14 measured junctions between families, the barrier for holes missed by 0.38 eV on average and by up to 0.75. Ten have germanium or its tin alloy as one side, six of them from one laboratory, and all ten steps came out too large in size. Only two join a III–V to a II–VI, and both came out about 0.2 eV too small. The other two, with silicon and copper chloride, came out 0.6 eV too small, and silicon-rich layers were left out of these rules after that was seen. Ten were measured on (001), where the offset depends on the interface's make-up, and all were calculated on (110). Barriers for electrons missed by 0.34 on average, their changes were no better than predicting none, and the gaps weren't scored.", "properties": {"barrier for holes": {"bar": "missed, with values 0.38 eV off on average against a bar of 0.34, though its error in a change is 0.17 where predicting no change has 0.49", "least_change_taken_as_resolved": "0.65 eV"}}, "failed": {"barrier for electrons": "an error in a change of 0.34 eV, against a bar of 0.17 and 0.33 for predicting no change"}}, "limits": "The atoms are at rest and the interfaces abrupt. Each layer is taken as coherent and uniform, whether or not it could be grown so. This method's gaps are mostly too small, by up to about 0.3 eV in cubic III–V compounds, 0.5 in cubic II–VI ones and 0.9 in ZnO, so it can close a narrow gap that is really open. Real interfaces between families mix and dope each other, which is left out. Against the centre of the top levels in cells of 256 atoms, in r²SCAN without spin–orbit coupling, an alloy's valence edge was mostly within 0.04 eV, but up to 0.12 too low in alloys of very unlike anions, whose highest, partly localised level lay up to 0.18 above it. The small cell also mixes the valleys, so the conduction edge can lie 0.3 eV above the cell's lowest level, and is then uncertain by about 0.1.", "definition": "A barrier is the step in energy that a carrier meets in passing from the first layer into the second, as the mean of the superlattice's two interfaces. For electrons it is the second layer's conduction edge less the first's, and for holes the first layer's valence edge less the second's.", "barriers_eV": {"HSE06": {"electrons": 0.091, "holes": -0.594}, "HSE06 with spin–orbit coupling": {"electrons": 0.091, "holes": -0.481}}, "alignment_as_calculated": "of type II, with electrons in the first layer and holes in the second, whose edges lie 2.14 eV apart, though its smaller barrier is near enough to zero for the method's error to change the type", "first_layer": {"material": "ZnS0.875Te0.125", "cell": "one special quasirandom structure of 32 atoms", "unstrained_a_by_Vegards_law_A": 5.461, "mean_strain_in_plane_percent": 0.0, "strain_along_growth_axis_percent": 0.03, "mean_tensile_stress_in_plane_GPa": 0.0, "mean_bond_lengths_A": {"Zn–S": 2.341, "Zn–Te": 2.553}, "band_gap_eV": {"HSE06": 2.749, "HSE06 with spin–orbit coupling": 2.621}, "HSE06_valleys_above_conduction_edge_eV": {"Γ": [0.0], "X": [1.04, 1.06, 1.03], "Δ": [1.17, 1.17, 1.15], "L": [1.18, 1.18, 1.18, 1.17]}, "splitting_of_top_two_valence_bands_from_its_parents_under_this_strain_eV": 0.0, "small_cells_own_highest_level_above_the_valence_edge_eV": 0.125, "structure_before_relaxing": {"cell_A": [[7.723, 0.0, 0.0], [0.0, 10.922, 0.0], [0.0, 0.0, 7.723]], "symbols": ["Zn", "S", "Zn", "S", "Zn", "S", "Zn", "S", "Zn", "S", "Zn", "S", "Zn", "S", "Zn", "S", "Zn", "S", "Zn", "S", "Zn", "Te", "Zn", "S", "Zn", "S", "Zn", "S", "Zn", "S", "Zn", "Te"], "positions_A": [[0.0, 0.0, 0.965], [0.0, 1.365, 2.896], [1.931, 2.73, 2.896], [1.931, 4.096, 0.965], [0.0, 0.0, 4.827], [0.0, 1.365, 6.758], [1.931, 2.73, 6.758], [1.931, 4.096, 4.827], [0.0, 5.461, 0.965], [0.0, 6.826, 2.896], [1.931, 8.192, 2.896], [1.931, 9.557, 0.965], [0.0, 5.461, 4.827], [0.0, 6.826, 6.758], [1.931, 8.192, 6.758], [1.931, 9.557, 4.827], [3.862, 0.0, 0.965], [3.862, 1.365, 2.896], [5.792, 2.73, 2.896], [5.792, 4.096, 0.965], [3.862, 0.0, 4.827], [3.862, 1.365, 6.758], [5.792, 2.73, 6.758], [5.792, 4.096, 4.827], [3.862, 5.461, 0.965], [3.862, 6.826, 2.896], [5.792, 8.192, 2.896], [5.792, 9.557, 0.965], [3.862, 5.461, 4.827], [3.862, 6.826, 6.758], [5.792, 8.192, 6.758], [5.792, 9.557, 4.827]]}, "structure_after_relaxing": {"cell_A": [[7.723, 0.0, 0.0], [0.0, 10.922, 0.0], [0.0, 0.0, 7.725]], "symbols": ["Zn", "S", "Zn", "S", "Zn", "S", "Zn", "S", "Zn", "S", "Zn", "S", "Zn", "S", "Zn", "S", "Zn", "S", "Zn", "S", "Zn", "Te", "Zn", "S", "Zn", "S", "Zn", "S", "Zn", "S", "Zn", "Te"], "positions_A": [[0.009, -0.0, 0.978], [0.024, 1.412, 2.87], [1.926, 2.772, 2.879], [1.909, 4.146, 1.0], [0.142, 0.138, 4.827], [0.029, 1.409, 6.792], [1.791, 2.912, 6.779], [1.908, 4.145, 4.8], [0.014, 5.463, 0.983], [0.031, 6.782, 2.875], [1.916, 8.15, 2.89], [1.904, 9.511, 0.99], [0.001, 5.496, 4.809], [0.028, 6.782, 6.782], [1.931, 8.179, 6.771], [1.889, 9.5, 4.807], [3.863, -0.139, 1.103], [3.839, 1.419, 2.854], [5.799, 2.74, 2.896], [5.817, 4.136, 0.992], [3.696, 0.002, 4.667], [3.846, 1.408, 6.783], [5.942, 2.871, 6.751], [5.817, 4.145, 4.796], [3.85, 5.425, 0.966], [3.831, 6.774, 2.876], [5.803, 8.013, 2.762], [5.824, 9.51, 0.993], [3.862, 5.46, 4.831], [3.832, 6.777, 6.785], [5.789, 8.051, 6.905], [5.815, 9.52, 4.813]]}}, "second_layer": {"material": "Al0.1875Ga0.8125P", "cell": "one special quasirandom structure of 32 atoms", "unstrained_a_by_Vegards_law_A": 5.44, "mean_strain_in_plane_percent": 0.39, "strain_along_growth_axis_percent": -0.16, "mean_tensile_stress_in_plane_GPa": 0.7, "mean_bond_lengths_A": {"Al–P": 2.361, "Ga–P": 2.36}, "band_gap_eV": {"HSE06": 2.246, "HSE06 with spin–orbit coupling": 2.231}, "HSE06_valleys_above_conduction_edge_eV": {"X": [0.0, 0.0, 0.02], "Δ": [0.01, 0.01, 0.03], "L": [0.33, 0.33, 0.41, 0.41], "Γ": [0.72]}, "splitting_of_top_two_valence_bands_from_its_parents_under_this_strain_eV": 0.032, "small_cells_own_highest_level_above_the_valence_edge_eV": 0.001, "structure_before_relaxing": {"cell_A": [[7.723, 0.0, 0.0], [0.0, 10.922, 0.0], [0.0, 0.0, 7.676]], "symbols": ["Al", "P", "Ga", "P", "Ga", "P", "Ga", "P", "Al", "P", "Ga", "P", "Ga", "P", "Ga", "P", "Ga", "P", "Ga", "P", "Ga", "P", "Ga", "P", "Al", "P", "Ga", "P", "Ga", "P", "Ga", "P"], "positions_A": [[0.0, 0.0, 0.959], [0.0, 1.365, 2.878], [1.931, 2.73, 2.878], [1.931, 4.096, 0.959], [0.0, 0.0, 4.797], [0.0, 1.365, 6.716], [1.931, 2.73, 6.716], [1.931, 4.096, 4.797], [0.0, 5.461, 0.959], [0.0, 6.826, 2.878], [1.931, 8.192, 2.878], [1.931, 9.557, 0.959], [0.0, 5.461, 4.797], [0.0, 6.826, 6.716], [1.931, 8.192, 6.716], [1.931, 9.557, 4.797], [3.862, 0.0, 0.959], [3.862, 1.365, 2.878], [5.792, 2.73, 2.878], [5.792, 4.096, 0.959], [3.862, 0.0, 4.797], [3.862, 1.365, 6.716], [5.792, 2.73, 6.716], [5.792, 4.096, 4.797], [3.862, 5.461, 0.959], [3.862, 6.826, 2.878], [5.792, 8.192, 2.878], [5.792, 9.557, 0.959], [3.862, 5.461, 4.797], [3.862, 6.826, 6.716], [5.792, 8.192, 6.716], [5.792, 9.557, 4.797]]}, "structure_after_relaxing": {"cell_A": [[7.723, 0.0, 0.0], [0.0, 10.922, 0.0], [0.0, 0.0, 7.681]], "symbols": ["Al", "P", "Ga", "P", "Ga", "P", "Ga", "P", "Al", "P", "Ga", "P", "Ga", "P", "Ga", "P", "Ga", "P", "Ga", "P", "Ga", "P", "Ga", "P", "Al", "P", "Ga", "P", "Ga", "P", "Ga", "P"], "positions_A": [[0.0, -0.003, 0.96], [0.0, 1.367, 2.882], [1.932, 2.727, 2.885], [1.931, 4.095, 0.96], [-0.0, -0.0, 4.8], [0.0, 1.367, 6.719], [1.932, 2.727, 6.716], [1.932, 4.1, 4.8], [0.0, 5.455, 0.96], [0.0, 6.83, 2.88], [1.933, 8.191, 2.885], [1.931, 9.558, 0.96], [0.0, 5.462, 4.8], [-0.0, 6.83, 6.721], [1.933, 8.191, 6.716], [1.931, 9.563, 4.8], [3.862, -0.003, 0.96], [3.862, 1.366, 2.882], [5.791, 2.727, 2.885], [5.792, 4.095, 0.96], [3.862, -0.002, 4.8], [3.862, 1.366, 6.719], [5.791, 2.727, 6.716], [5.791, 4.1, 4.8], [3.862, 5.455, 0.96], [3.862, 6.828, 2.881], [5.79, 8.191, 2.885], [5.792, 9.558, 0.96], [3.862, 5.462, 4.8], [3.862, 6.828, 6.72], [5.79, 8.191, 6.716], [5.792, 9.563, 4.8]]}}, "superlattice_before_relaxing": {"cell_A": [[7.723, 0.0, 0.0], [0.0, 10.922, 0.0], [0.0, 0.0, 30.812]], "symbols": ["Zn", "S", "Zn", "S", "Zn", "S", "Zn", "S", "Zn", "S", "Zn", "S", "Zn", "S", "Zn", "S", "Zn", "S", "Zn", "S", "Zn", "Te", "Zn", "S", "Zn", "S", "Zn", "S", "Zn", "S", "Zn", "Te", "Zn", "S", "Zn", "S", "Zn", "S", "Zn", "S", "Zn", "S", "Zn", "S", "Zn", "S", "Zn", "S", "Zn", "S", "Zn", "S", "Zn", "Te", "Zn", "S", "Zn", "S", "Zn", "S", "Zn", "S", "Zn", "Te", "Al", "P", "Ga", "P", "Ga", "P", "Ga", "P", "Al", "P", "Ga", "P", "Ga", "P", "Ga", "P", "Ga", "P", "Ga", "P", "Ga", "P", "Ga", "P", "Al", "P", "Ga", "P", "Ga", "P", "Ga", "P", "Al", "P", "Ga", "P", "Ga", "P", "Ga", "P", "Al", "P", "Ga", "P", "Ga", "P", "Ga", "P", "Ga", "P", "Ga", "P", "Ga", "P", "Ga", "P", "Al", "P", "Ga", "P", "Ga", "P", "Ga", "P"], "positions_A": [[0.009, 10.922, 0.978], [0.024, 1.412, 2.87], [1.926, 2.772, 2.879], [1.909, 4.146, 1.0], [0.142, 0.138, 4.827], [0.029, 1.409, 6.792], [1.791, 2.912, 6.779], [1.908, 4.145, 4.8], [0.014, 5.463, 0.983], [0.031, 6.782, 2.875], [1.916, 8.15, 2.89], [1.904, 9.511, 0.99], [0.001, 5.496, 4.809], [0.028, 6.782, 6.782], [1.931, 8.179, 6.771], [1.889, 9.5, 4.807], [3.863, 10.783, 1.103], [3.839, 1.419, 2.854], [5.799, 2.74, 2.896], [5.817, 4.136, 0.992], [3.696, 0.002, 4.667], [3.846, 1.408, 6.783], [5.942, 2.871, 6.751], [5.817, 4.145, 4.796], [3.85, 5.425, 0.966], [3.831, 6.774, 2.876], [5.803, 8.013, 2.762], [5.824, 9.51, 0.993], [3.862, 5.46, 4.831], [3.832, 6.777, 6.785], [5.789, 8.051, 6.905], [5.815, 9.52, 4.813], [0.009, 10.922, 8.703], [0.024, 1.412, 10.596], [1.926, 2.772, 10.604], [1.909, 4.146, 8.725], [0.142, 0.138, 12.553], [0.029, 1.409, 14.517], [1.791, 2.912, 14.504], [1.908, 4.145, 12.525], [0.014, 5.463, 8.709], [0.031, 6.782, 10.6], [1.916, 8.15, 10.615], [1.904, 9.511, 8.715], [0.001, 5.496, 12.534], [0.028, 6.782, 14.507], [1.931, 8.179, 14.496], [1.889, 9.5, 12.533], [3.863, 10.783, 8.828], [3.839, 1.419, 10.579], [5.799, 2.74, 10.621], [5.817, 4.136, 8.717], [3.696, 0.002, 12.392], [3.846, 1.408, 14.508], [5.942, 2.871, 14.476], [5.817, 4.145, 12.521], [3.85, 5.425, 8.691], [3.831, 6.774, 10.601], [5.803, 8.013, 10.487], [5.824, 9.51, 8.718], [3.862, 5.46, 12.556], [3.832, 6.777, 14.51], [5.789, 8.051, 14.63], [5.815, 9.52, 12.538], [-0.0, 10.919, 16.411], [-0.0, 1.367, 18.332], [1.932, 2.727, 18.335], [1.931, 4.095, 16.411], [-0.0, 10.922, 20.251], [-0.0, 1.367, 22.17], [1.932, 2.727, 22.167], [1.932, 4.1, 20.251], [-0.0, 5.455, 16.411], [-0.0, 6.83, 18.33], [1.933, 8.191, 18.335], [1.931, 9.558, 16.411], [-0.0, 5.462, 20.251], [-0.0, 6.83, 22.171], [1.933, 8.191, 22.167], [1.931, 9.563, 20.251], [3.862, 10.919, 16.411], [3.862, 1.366, 18.332], [5.791, 2.727, 18.335], [5.792, 4.095, 16.411], [3.862, 10.92, 20.251], [3.862, 1.366, 22.169], [5.791, 2.727, 22.167], [5.791, 4.1, 20.251], [3.862, 5.455, 16.411], [3.862, 6.828, 18.331], [5.79, 8.191, 18.335], [5.792, 9.558, 16.411], [3.862, 5.462, 20.251], [3.862, 6.828, 22.17], [5.79, 8.191, 22.167], [5.792, 9.563, 20.251], [-0.0, 10.919, 24.091], [-0.0, 1.367, 26.013], [1.932, 2.727, 26.016], [1.931, 4.095, 24.091], [-0.0, 10.922, 27.931], [-0.0, 1.367, 29.85], [1.932, 2.727, 29.847], [1.932, 4.1, 27.932], [-0.0, 5.455, 24.091], [-0.0, 6.83, 26.011], [1.933, 8.191, 26.016], [1.931, 9.558, 24.091], [-0.0, 5.462, 27.931], [-0.0, 6.83, 29.852], [1.933, 8.191, 29.847], [1.931, 9.563, 27.932], [3.862, 10.919, 24.091], [3.862, 1.366, 26.013], [5.791, 2.727, 26.016], [5.792, 4.095, 24.091], [3.862, 10.92, 27.932], [3.862, 1.366, 29.85], [5.791, 2.727, 29.847], [5.791, 4.1, 27.932], [3.862, 5.455, 24.091], [3.862, 6.828, 26.012], [5.79, 8.191, 26.016], [5.792, 9.558, 24.091], [3.862, 5.462, 27.931], [3.862, 6.828, 29.851], [5.79, 8.191, 29.847], [5.792, 9.563, 27.932]]}, "superlattice_after_relaxing": {"cell_A": [[7.723, 0.0, 0.0], [0.0, 10.922, 0.0], [0.0, 0.0, 30.812]], "symbols": ["Zn", "S", "Zn", "S", "Zn", "S", "Zn", "S", "Zn", "S", "Zn", "S", "Zn", "S", "Zn", "S", "Zn", "S", "Zn", "S", "Zn", "Te", "Zn", "S", "Zn", "S", "Zn", "S", "Zn", "S", "Zn", "Te", "Zn", "S", "Zn", "S", "Zn", "S", "Zn", "S", "Zn", "S", "Zn", "S", "Zn", "S", "Zn", "S", "Zn", "S", "Zn", "S", "Zn", "Te", "Zn", "S", "Zn", "S", "Zn", "S", "Zn", "S", "Zn", "Te", "Al", "P", "Ga", "P", "Ga", "P", "Ga", "P", "Al", "P", "Ga", "P", "Ga", "P", "Ga", "P", "Ga", "P", "Ga", "P", "Ga", "P", "Ga", "P", "Al", "P", "Ga", "P", "Ga", "P", "Ga", "P", "Al", "P", "Ga", "P", "Ga", "P", "Ga", "P", "Al", "P", "Ga", "P", "Ga", "P", "Ga", "P", "Ga", "P", "Ga", "P", "Ga", "P", "Ga", "P", "Al", "P", "Ga", "P", "Ga", "P", "Ga", "P"], "positions_A": [[0.007, 10.911, 0.948], [0.03, 1.348, 2.893], [1.928, 2.709, 2.867], [1.934, 4.043, 0.94], [0.141, 0.062, 4.828], [0.03, 1.335, 6.787], [1.803, 2.832, 6.75], [1.908, 4.086, 4.779], [0.008, 5.404, 0.879], [0.032, 6.695, 2.822], [1.922, 8.074, 2.861], [1.934, 9.509, 0.993], [-0.0, 5.442, 4.779], [0.026, 6.715, 6.764], [1.932, 8.109, 6.75], [1.888, 9.421, 4.782], [3.859, 10.906, 0.886], [3.837, 1.355, 2.802], [5.798, 2.658, 2.896], [5.79, 4.037, 0.978], [3.7, -0.085, 4.597], [3.85, 1.319, 6.731], [5.94, 2.795, 6.724], [5.82, 4.081, 4.778], [3.855, 5.421, 0.902], [3.831, 6.695, 2.869], [5.798, 7.94, 2.671], [5.792, 9.508, 0.926], [3.864, 5.394, 4.821], [3.834, 6.71, 6.774], [5.789, 7.991, 6.865], [5.821, 9.433, 4.746], [0.007, 10.848, 8.693], [0.024, 1.338, 10.586], [1.926, 2.701, 10.585], [1.909, 4.069, 8.7], [0.135, 0.047, 12.528], [0.029, 1.36, 14.49], [1.791, 2.93, 14.553], [1.905, 4.072, 12.504], [0.012, 5.389, 8.69], [0.029, 6.709, 10.587], [1.916, 8.075, 10.585], [1.905, 9.441, 8.692], [-0.001, 5.42, 12.522], [0.026, 6.741, 14.507], [1.937, 8.201, 14.53], [1.889, 9.424, 12.496], [3.862, 10.719, 8.798], [3.84, 1.345, 10.562], [5.8, 2.668, 10.593], [5.815, 4.061, 8.691], [3.697, -0.083, 12.372], [3.843, 1.389, 14.461], [5.943, 2.887, 14.516], [5.819, 4.069, 12.489], [3.849, 5.352, 8.675], [3.832, 6.7, 10.588], [5.801, 7.946, 10.469], [5.821, 9.439, 8.694], [3.863, 5.372, 12.529], [3.834, 6.729, 14.486], [5.784, 8.067, 14.715], [5.81, 9.431, 12.535], [0.006, 10.96, 16.416], [-0.002, 1.434, 18.319], [1.927, 2.796, 18.352], [1.908, 4.201, 16.468], [-0.001, 10.996, 20.259], [0.0, 1.439, 22.184], [1.931, 2.799, 22.199], [1.935, 4.157, 20.279], [0.004, 5.535, 16.484], [-0.005, 6.911, 18.384], [1.919, 8.259, 18.372], [1.905, 9.566, 16.416], [0.0, 5.512, 20.276], [-0.0, 6.893, 22.191], [1.93, 8.259, 22.192], [1.932, 9.639, 20.281], [3.861, 10.828, 16.599], [3.864, 1.434, 18.379], [5.796, 2.807, 18.33], [5.813, 4.197, 16.423], [3.859, 11.003, 20.305], [3.859, 1.442, 22.215], [5.79, 2.798, 22.194], [5.787, 4.159, 20.269], [3.855, 5.495, 16.44], [3.864, 6.912, 18.335], [5.801, 8.269, 18.421], [5.823, 9.566, 16.479], [3.86, 5.528, 20.252], [3.86, 6.894, 22.18], [5.791, 8.255, 22.205], [5.788, 9.645, 20.314], [0.0, 10.989, 24.107], [0.001, 1.435, 26.03], [1.932, 2.796, 26.037], [1.93, 4.169, 24.119], [0.001, 10.996, 27.956], [-0.001, 1.393, 29.899], [1.931, 2.717, 29.804], [1.931, 4.17, 27.957], [0.0, 5.526, 24.11], [0.001, 6.895, 26.027], [1.932, 8.256, 26.043], [1.929, 9.625, 24.12], [0.003, 5.536, 27.95], [-0.002, 6.864, 29.882], [1.931, 8.192, 29.827], [1.931, 9.632, 27.966], [3.861, 10.983, 24.118], [3.861, 1.435, 26.028], [5.792, 2.796, 26.041], [5.793, 4.168, 24.118], [3.862, 10.993, 27.94], [3.865, 1.399, 29.865], [5.794, 2.728, 29.821], [5.793, 4.173, 27.965], [3.861, 5.526, 24.105], [3.862, 6.893, 26.028], [5.792, 8.254, 26.033], [5.794, 9.626, 24.121], [3.861, 5.536, 27.955], [3.865, 6.866, 29.89], [5.794, 8.197, 29.786], [5.793, 9.636, 27.939]]}, "run_times": ["r²SCAN+rVV10 relaxation of a strained layer in VASP, 2 runs (32 atoms): 845 to 1,905 s each on 16 vCPUs (AMD EPYC).", "r²SCAN and HSE06 levels of a strained layer in VASP, 2 runs (32 atoms): 686 to 1,560 s each on 16 vCPUs (AMD EPYC).", "r²SCAN levels of a strained layer, without and with spin–orbit coupling, in VASP, 2 runs (32 atoms): 666 to 913 s each on 16 vCPUs (Intel Xeon).", "r²SCAN relaxation of the superlattice in VASP (128 atoms): 2,570 s on 60 vCPUs (AMD EPYC)."]}